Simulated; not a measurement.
{"material": "Pn-3m SiC₂N₄(100), distorted by relaxation, on Fm-3m TiC(100)", "what": "A dielectric film's permittivity, and the inverse capacitance of its ideal interface, calculated in r²SCAN+rVV10", "check_against_measurements": "The interface capacitance from this method failed its check against measurements, so it is only an ideal, abrupt interface's and shouldn't be taken for a real device's. On six measured capacitors it did worse than guessing, being about 60 m²/F too low for two of amorphous Al₂O₃, for which sapphire stood in, and from 7 too low to 9 too high for the others. The permittivities were far better than guessing, but also missed the bars that were set beforehand: the static one through a few crystals with soft modes, and the electronic one narrowly.", "cell": {"method": "Both lattices are from r²SCAN+rVV10 in VASP, and the electrode is strained to fit the film. This is the pair's smallest fit, whose faces needn't be those that would grow. The learned potential PET-MAD, with D3's dispersion, relaxed 32 placings and chose the endings and how the two lie. r²SCAN+rVV10 in our DFT code then relaxed the stack to 0.01 eV/Å, within any symmetry that it nearly had, and with the electrode's last 3 Å held where that potential left it. The DFT runs have no spin. It wasn't searched for unstable modes, and nothing tests whether the two would react.", "film": {"bulk_lattice_lengths_A": [6.639, 6.639, 6.639], "atoms": 56, "thickness_between_outer_atoms_A": 20.0, "plane_at_the_interface_before_relaxing": "1 N"}, "electrode": {"bulk_lattice_lengths_A": [4.326, 4.326, 4.326], "atoms": 50, "thickness_between_outer_atoms_A": 9.1, "plane_at_the_interface_before_relaxing": "5 Ti and 5 C", "strain_in_the_plane": "−2.9% and −2.9%"}, "shortest_distance_across": "1.86 Å, from the electrode's C to the film's Si"}, "warnings": ["Some of these results are doubtful; see the notes after them."], "with_frozen_ions": {"method": "r²SCAN+rVV10, with electrons and then holes drawn in by a charged sheet over the film. The ions are frozen.", "program": "our DFT code", "no_value": "The gate changed the filling of the film's own levels by more than our limit, which is 2% of the added carriers, with both electrons and holes. That says nothing of a real stack's leakage, since this functional's gaps are too narrow and the levels may belong to the film's cut faces."}, "bulk_crystal": {"method": "The dielectric response of the film's bulk crystal in r²SCAN+rVV10, along the film's normal, at 0 K and in a fixed cell", "program": "our DFT code", "known_error": "Against measurements, the electronic value was 5% too high on average (41 crystals). The static one was a median of 5% off (43), but up to 60% too high where a mode is soft, and over three times too high in rutile.", "why_null": "The crystal has an unstable mode at 0 K, and so no static permittivity.", "pressure_at_this_lattice_GPa": -0.1, "static_permittivity": null, "electronic_permittivity": 2.49}, "structure": {"about": "As relaxed above. The first 56 atoms are the film's.", "cell_in_the_plane_A": [[6.639, 0.0], [0.0, 6.639]], "symbols": "N C N Si N N C C N N Si N N C C N N Si N N C C N N Si N N C C N N Si N N C C N N Si N N C C N N Si N N C C N N Si N C N Ti C Ti C Ti C Ti C Ti C Ti C Ti C Ti C Ti C Ti C Ti C Ti C Ti C Ti C Ti C Ti C Ti C Ti C Ti C Ti C Ti C Ti C Ti C Ti C Ti C", "positions_A": "6.26 -1.07 36.90; 5.71 -0.07 36.63; 5.17 1.03 36.25; 4.13 1.78 35.32; 2.50 1.35 35.20; 4.22 3.45 35.25; 1.55 0.88 34.65; 4.60 4.43 34.67; 0.59 0.43 34.07; 4.87 5.41 34.02; -0.84 -0.02 33.37; 4.70 1.38 33.39; -0.42 6.13 31.77; 4.03 2.02 32.56; 0.38 5.25 31.53; 3.33 2.72 31.91; 1.14 4.34 31.28; 2.45 3.50 30.65; 1.92 2.28 29.63; 3.48 4.55 29.87; 1.44 1.27 29.18; 4.39 5.00 29.23; 1.02 0.24 28.73; 5.27 5.51 28.59; 0.01 -0.69 27.74; 6.23 0.19 26.36; 0.84 4.54 27.31; 5.34 0.89 25.93; 1.87 4.06 26.92; 4.46 1.54 25.44; 2.90 3.51 26.59; 3.59 2.96 25.13; 2.35 2.63 24.04; 4.60 4.16 24.54; 1.61 1.77 23.61; 5.49 4.62 23.87; 0.80 0.99 23.18; 6.40 5.09 23.25; 0.62 -0.45 22.30; 6.41 -0.13 20.87; 2.15 5.56 21.94; 5.51 0.64 20.58; 2.73 4.59 21.53; 4.59 1.33 20.25; 3.38 3.64 21.18; 3.79 2.74 19.79; 2.32 2.20 19.13; 4.90 3.71 18.94; 1.42 1.80 18.44; 5.37 4.58 18.25; 0.45 1.43 17.78; 5.84 5.43 17.52; 0.32 6.58 16.92; 1.92 5.95 17.05; 2.43 4.81 17.04; 2.99 3.76 16.96; 1.93 6.17 6.11; 1.26 4.18 6.00; 1.26 4.18 8.24; 1.92 6.17 8.21; 1.93 6.17 10.41; 1.26 4.17 10.40; 1.27 4.18 12.61; 1.92 6.17 12.61; 1.97 6.17 14.76; 1.22 4.16 14.73; 3.25 3.51 6.11; 2.59 1.52 6.00; 2.59 1.52 8.24; 3.25 3.51 8.21; 3.25 3.51 10.42; 2.59 1.52 10.41; 2.59 1.53 12.60; 3.25 3.51 12.59; 3.25 3.51 14.88; 2.61 1.52 14.79; 5.91 4.84 6.11; 5.25 2.85 6.00; 5.25 2.85 8.24; 5.91 4.84 8.21; 5.91 4.84 10.41; 5.25 2.85 10.41; 5.24 2.85 12.59; 5.91 4.85 12.63; 5.90 4.82 14.74; 5.24 2.86 14.82; 0.60 2.19 6.11; 6.57 0.19 6.00; 6.57 0.20 8.24; 0.60 2.19 8.21; 0.60 2.19 10.41; 6.57 0.19 10.42; 6.58 0.19 12.55; 0.60 2.17 12.63; 0.60 2.21 14.75; 6.57 0.20 15.12; 4.58 0.86 6.11; 3.92 5.51 6.00; 3.92 5.51 8.24; 4.58 0.86 8.21; 4.58 0.86 10.41; 3.92 5.51 10.40; 3.92 5.49 12.60; 4.59 0.86 12.63; 4.57 0.86 14.72; 3.92 5.52 14.75"}, "notes_on_the_results": {"warnings": ["In the film's middle, bonds have changed by 0.01 Å rms and the spacing by −17.0%. So it is no longer quite the named crystal."]}, "run_times": ["structure search with the learned potential PET-MAD and D3 (106 atoms): 308 s on 16 vCPUs (Intel Xeon).", "r²SCAN+rVV10 relaxation of the stack in our DFT code (106 atoms): 1,444 s on 16 vCPUs (AMD EPYC).", "r²SCAN+rVV10 gating of the stack with frozen ions in our DFT code, 2 runs (106 atoms): 334 to 377 s each on 16 vCPUs (AMD EPYC).", "r²SCAN+rVV10 dielectric response of the bulk crystal in our DFT code (14 atoms): 50 s on 16 vCPUs (AMD EPYC)."]}